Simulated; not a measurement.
{"formula": "MgB12C2", "space_group": "C2/c", "property": "Seebeck coefficient against doping and temperature", "of": {"carriers": "holes"}, "method": {"name": "Boltzmann equation at a constant relaxation time, on r²SCAN's bands with spin–orbit coupling", "program": "The DFT code and BoltzTraP2 26.3.1", "known_error": "In our only tests with gaps over 1 eV in r²SCAN, on three oxides and TiCoSb, whose gaps reach 2.2 eV, it fell short of all 14 measured coefficients, typically by a third."}, "notes": ["BoltzTraP2 interpolated the bands from 527 k-points that symmetry leaves distinct, and misses further points near the edges by about 1 meV.", "Each mass is that of one parabolic band with as many holes and the same conductivity or Seebeck coefficient.", "The values without an axis are for grains of all orientations side by side. In so low a symmetry the axes are the conductivity's principal ones, which are found anew at each doping and temperature.", "While one sign of carrier conducts, the coefficient depends on how the relaxation time changes with energy, and not on its length. The second set of values has scattering in proportion to the density of states, which in doped crystals missed measurements by more, nearly always falling short, and sometimes had the wrong sign.", "Doping only moves the Fermi level in the static crystal's bands, which is crude at 10²¹ per cm³. Phonon drag and polarons are left out, and whether the crystal can be so doped or so heated isn't calculated.", "The remaining notes are on the crystal's structure and ground state.", "The gap in r²SCAN is typically 20 to 30% too narrow, by our tests."], "values": {"net_doping_per_cm3": [1e+18, 1e+19, 1e+20, 1e+21], "seebeck_coefficient_microvolt_per_K": {"300 K": [582, 385, 198, 75], "600 K": [686, 488, 294, 124], "900 K": [739, 541, 344, 159]}, "seebeck_coefficient_with_scattering_by_density_of_states_microvolt_per_K": {"300 K": [523, 326, 143, 35], "600 K": [616, 419, 226, 73], "900 K": [673, 475, 279, 103]}, "seebeck_coefficient_by_axis_microvolt_per_K": {"best conducting": {"300 K": [585, 388, 202, 78], "600 K": [689, 491, 297, 123], "900 K": [737, 539, 342, 152]}, "second": {"300 K": [557, 359, 168, 66], "600 K": [639, 441, 247, 155], "900 K": [726, 528, 335, 218]}, "third": {"300 K": [586, 388, 199, 15], "600 K": [694, 496, 303, 109], "900 K": [781, 583, 388, 188]}}, "conductivity_over_relaxation_time_1e18_per_ohm_m_s": {"300 K": [0.043, 0.43, 4.2, 37], "600 K": [0.039, 0.39, 3.8, 35], "900 K": [0.034, 0.34, 3.4, 30]}, "conductivity_over_relaxation_time_by_axis_1e18_per_ohm_m_s": {"best conducting": {"300 K": [0.11, 1.1, 11, 100], "600 K": [0.1, 1.0, 10, 93], "900 K": [0.089, 0.89, 8.8, 79]}, "second": {"300 K": [0.014, 0.14, 1.3, 5.8], "600 K": [0.0091, 0.091, 0.85, 5.9], "900 K": [0.0068, 0.068, 0.66, 6.3]}, "third": {"300 K": [0.0071, 0.071, 0.71, 5.1], "600 K": [0.0065, 0.065, 0.65, 5.1], "900 K": [0.0064, 0.064, 0.64, 5.2]}}, "fermi_level_below_the_valence_band_top_eV": {"300 K": [-0.11, -0.05, 0.02, 0.16], "600 K": [-0.28, -0.16, -0.03, 0.14], "900 K": [-0.48, -0.3, -0.12, 0.1]}, "conductivity_mass_in_electron_masses": {"300 K": [0.66, 0.66, 0.67, 0.76], "600 K": [0.72, 0.73, 0.73, 0.81], "900 K": [0.83, 0.83, 0.84, 0.93]}, "seebeck_mass_in_electron_masses": {"300 K": [2.0, 2.0, 2.0, 2.6], "600 K": [2.2, 2.2, 2.2, 2.4], "900 K": [2.2, 2.2, 2.2, 2.2]}, "highest_power_factor_over_relaxation_time_1e10_W_per_m_K2_s": {"300 K": 21, "600 K": 55, "900 K": 76}, "doping_at_that_power_factor_per_cm3": {"300 K": 9e+20, "600 K": 7e+20, "900 K": 9e+20}, "seebeck_coefficient_at_that_power_factor_microvolt_per_K": {"300 K": 80, "600 K": 145, "900 K": 170}, "with_a_coefficient_of_at_least_100_microvolt_per_K": {"highest_power_factor_over_relaxation_time_1e10_W_per_m_K2_s": {"300 K": 20}, "doping_at_that_power_factor_per_cm3": {"300 K": 5e+20}, "seebeck_coefficient_at_that_power_factor_microvolt_per_K": {"300 K": 101}}, "gap_of_these_bands_eV": 2.67}, "structure": {"cell": {"a": 7.243, "b": 8.759, "c": 7.239, "beta": 105.33}, "sites": [["Mg", "4e", 0, 0.1672, 0.25], ["B", "8f", 0.0752, 0.2529, 0.9786], ["B", "8f", 0.103, 0.083, 0.8523], ["B", "8f", 0.1026, 0.4239, 0.8534], ["B", "8f", 0.1303, 0.3611, 0.6201], ["B", "8f", 0.1312, 0.1442, 0.6184], ["B", "8f", 0.2283, 0.2504, 0.8254], ["C", "8f", 0.2471, 0.0406, 0.4977]], "relaxed_in": "r²SCAN", "starting_structure": "a calculated one from the Open Quantum Materials Database"}, "ground_state": {"method": "r²SCAN", "program": "dft", "energy_above_hull_meV_per_atom": 0, "magnetic_order": "none"}, "notes_on_the_results": {"notes": ["The bands have a gap of 2.67 eV, against a gap of 2.67 eV without spin–orbit coupling.", "Within 0.3 eV of their top, the valence bands have maxima at a point near k = (0, 0.5, 0) (2 valleys), at a point near k = (0.53, 0, 0.05) (2 valleys, 0.19 eV lower), at a point near k = (0.9, 0.01, −0.52) (2 valleys, 0.21 eV lower), at the zone-boundary point k = (0, 1, 0.5) (one valley, 0.24 eV lower) and further off at other points. Here k is in the reciprocal axes of the conventional cell. Valleys with a barrier of under 15 meV between them count as one.", "The highest power factor is sought among the dopings of 10¹⁷ to 10²¹ per cm³ that give the coefficient the carriers' own sign, and leave the Fermi level within 0.5 eV of the gap. At 300 K its coefficient is under 100 μV/K in size, so the carriers' own conduction of heat would leave a poor thermoelectric."]}, "run_times": {"this_property": ["r²SCAN+SOC single point with band energies, 3 runs (30 atoms, 45 k-points): from 23 s (bands at 56 k-points) to 84 s (bands at 242 k-points) on 16 vCPUs, summing to 2.6 min.", "BoltzTraP2, band interpolation and Boltzmann transport (30 atoms, 10 bands, 527 irreducible k-points): 6 s on 4 vCPUs (AMD EPYC).", "BoltzTraP2, band interpolation and search for valleys (30 atoms, 10 bands, 527 irreducible k-points): 4 s on 4 vCPUs (Intel Xeon).", "Together these used 42 vCPU-minutes."]}}